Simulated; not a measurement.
{"formula": "Sr2Pt2Ga", "space_group": "Immm", "property": "orbital make-up of the electronic states", "method": {"name": "r²SCAN, with Löwdin's projections of the states", "program": "our DFT code", "known_error": "In our tests on 61 crystals, our DFT code and VASP agreed within 0.05 eV on a centre and 1 point on a share nine times in ten, but another choice of orbitals often changes a share by 10 to 60% of itself, and typically moves a centre by 0.1 eV, or by 0.3 for an early metal's d and 0.7 for a metal's p."}, "notes": ["Our DFT code projects the states on free atoms' orbitals, made orthogonal by Löwdin's method, and our own script averages over energy, so counts and shares are approximate.", "A shell's centre is the mean energy of the middle 80% of its filled states, over all its element's atoms, and its marks are the means around their 10% and 90% points. Its count includes its share of the bonds, so a formally empty shell has one too.", "Energies are from the Fermi level, and states are counted down to −12 eV, or −17 for Ga 4s and Ga 4p. A shell may have gaps between its marks, so its centre is a mean and needn't be a level. Weight in a distant band can pull a mark far out, and the centre too.", "Densities of states are of both spins, and are converged to about 5%, except beside narrow peaks and in dips. Those at the Fermi level are averaged over about 0.1 eV, so beside a steep edge they take in its tail.", "The rest of the states lies in shells that aren't named, such as most elements' outer s, or in no orbital, as between the atoms. Most metals' empty p shells aren't projected on, so their neighbours' counts and shares take in part of that weight.", "The empty d shell of Sr is projected on for the shares, and not for the counts.", "The d shell of Sr is wide enough to take in part of the neighbours' states, so its weight at the Fermi level can be too high.", "These states are calculated without spin–orbit coupling, which would split Pt 5d."], "caution": "The crystal's structure or ground state is in some doubt; see the notes after the results.", "structure": {"cell": {"a": 4.296, "b": 5.786, "c": 9.537}, "sites": [["Sr", "4i", 0, 0, 0.3072], ["Pt", "4g", 0, 0.2462, 0], ["Ga", "2b", 0, 0.5, 0.5]], "relaxed_in": "r²SCAN", "starting_structure": "a calculated one from the Alexandria database"}, "values": {"filled_shells": {"Pt 5d": {"electrons_per_atom": 9.3, "centre_eV": -3.17, "lower_mark_eV": -4.4, "upper_mark_eV": -1.9}, "Ga 4s": {"electrons_per_atom": 1.5, "centre_eV": -6.46, "lower_mark_eV": -8.2, "upper_mark_eV": -1.3}, "Ga 4p": {"electrons_per_atom": 2.6, "centre_eV": -2.81, "lower_mark_eV": -5.2, "upper_mark_eV": -0.3}}, "states_at_the_fermi_level_per_eV_per_atom": 0.39, "mean_states_per_eV_per_atom_in_ranges_from_the_fermi_level": {"−1.5 to 0 eV": 0.38, "−0.3 to 0 eV": 0.4, "0 to 0.3 eV": 0.4, "0 to 1.5 eV": 0.54}, "shares_at_the_fermi_level_percent": {"Ga 4p": 33, "Sr 4d": 29, "Pt 5d": 19, "Ga 4s": 3, "the rest": 16}, "states_at_the_fermi_level_per_eV_per_atom_of_its_element": {"Sr 4d": 0.28, "Pt 5d": 0.19, "Ga 4s": 0.05, "Ga 4p": 0.65}}, "ground_state": {"method": "r²SCAN", "program": "our DFT code", "energy_above_hull_meV_per_atom": 32, "magnetic_order": "none"}, "notes_on_the_results": {"notes": ["Within 1.5 eV of the Fermi level the density of states, per eV and atom and averaged over about 0.1 eV, is highest (0.76) at +1.45 eV. Within 1.5 eV of the Fermi level it is lowest (0.33) at −1.00 eV.", "The remaining notes are on the crystal's structure and ground state.", "The crystal lies 32 meV per atom above another structure of this formula, one built by analogy with a form of Sr₂Pt₂In, in space group C2/c."]}, "run_times": {"this_property": ["Our DFT code, r²SCAN single point with density of states, 2 runs (5 atoms, 9×9×9 k-mesh, 17×17×17 k-mesh for the density of states): 16 to 18 s each on 16 vCPUs (AMD EPYC).", "Of these, the runs added for the analysis of the shells (methods run: r²SCAN) used 4.8 vCPU-minutes.", "Of these, the runs added for the analysis of the Fermi level (methods run: r²SCAN) used 4.3 vCPU-minutes.", "A calculation may also rest on runs that weren't added for it."]}}